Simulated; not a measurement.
{"formula": "PbMoO4", "space_group": "I4_1/a", "property": "a first look at the phonon spectrum and its stability", "method": {"name": "harmonic phonons in a learned potential, starting from the crystal as relaxed in r²SCAN", "program": "the learned potential PET-OMAD", "settings": {"potential": "PET-OMAD"}, "run_in": "PET-OMAD", "by_quantity": ["standard entropy: PET-OMAD, harmonic, on a structure that the potential relaxed and DFT didn't, at 298 K", "heat capacity: PET-OMAD, harmonic, at constant volume, on a structure that the potential relaxed and DFT didn't, at 298 K", "highest phonon at Γ without LO–TO splitting: PET-OMAD, harmonic, on a structure that the potential relaxed and DFT didn't"], "in_general": "The potential, and not DFT, relaxes the crystal. Force constants come from moving each atom in a supercell. A potential has no electric fields or spins, so the LO–TO splitting is missing. In PET-MAD, 14 of 217 non-magnetic crystals known at room temperature have imaginary modes, and nine in ten of the stable ones' entropies lie within 8% of measured ones (CRC Handbook; Robie and Hemingway, 1995). The potential gives the forces, and no DFT is run. Our own scripts relax the crystal, and find the force constants and frequencies at the calculated wavevectors. phonopy interpolates, and the scripts sum over its modes."}, "notes": ["Dispersion: every mode's frequency in cm⁻¹ along three lines from Γ, in the reciprocal axes of the conventional cell, up to the wave that doubles the primitive cell. A point with * is interpolated."], "caution": "Some of these results are doubtful; see the notes after them.", "values": {"has_no_imaginary_phonon_by_a_learned_potential": true, "lowest_optical_phonon_at_Γ_(negative_if_imaginary)_by_a_learned_potential_in_cm⁻¹": 63, "highest_phonon_at_Γ_without_the_LO_shift_by_a_learned_potential_in_cm⁻¹": 849, "lowest_phonon_among_the_waves_that_double_the_cell_(negative_if_imaginary)_by_a_learned_potential_in_cm⁻¹": 40, "most_imaginary_phonon_(negative_or_0_if_there_is_none)_by_a_learned_potential_in_cm⁻¹": 0, "top_of_the_phonon_spectrum_by_a_learned_potential_in_cm⁻¹": 862, "mean_phonon_frequency_by_a_learned_potential_in_cm⁻¹": 314, "ratio_of_the_lowest_phonon_gap's_upper_edge_to_its_lower_(1_if_there_is_no_gap)_by_a_learned_potential": 1.06, "zero-point_energy_by_a_learned_potential_in_meV_per_atom": 58.4, "vibrational_entropy_at_298_K_by_a_learned_potential_in_J/(K·mol_of_atoms)": 27.8, "harmonic_heat_capacity_at_298_K_by_a_learned_potential_in_J/(K·mol_of_atoms)": 19.8}, "structure": {"origin_choice": 2, "cell": {"a": 5.455, "c": 12.067}, "sites": [["Pb", "4a", 0, 0.25, 0.125], ["Mo", "4b", 0, 0.25, 0.625], ["O", "16f", 0.1385, 0.0165, 0.7063]], "relaxed_in": "r²SCAN", "starting_structure": "a measured one from the Crystallography Open Database"}, "notes_on_the_results": {"notes": ["Harmonic phonons in the learned potential PET-OMAD, which learned PBEsol, from moving each atom in a supercell at least 10 Å across. The potential itself relaxed the crystal, to 14.73 Å³ per atom, and every value here is for that structure, which DFT didn't relax. The potential has no electric fields, so a polar insulator's LO–TO splitting is missing, and the top of its spectrum may be too low.", "Stability: no mode is imaginary at the wavevectors that were calculated. Between them the interpolation dips to 18i cm⁻¹ in a few modes, which is probably its own error.", "At Γ the optical modes are at 63 (×2), 68, 71, 74, 88 (×2), 106 (×2), 108 (×2), 169, 191 (×2), 198, 236, 282 (×2), 297, 298, 332, 338 (×2), 349, 365, 738 (×2), 741, 743 (×2), 760, 846 and 849 cm⁻¹. The whole spectrum's top is 862 cm⁻¹.", "On the zone's boundary, where a wave doubles the cell, the lowest mode at each point is 40 cm⁻¹ at q = (0, 0, 1), 43 cm⁻¹ at q = (1/2, 0, 1/2) and 46 cm⁻¹ at q = (1/2, 1/2, 0). The softest has 57% of its kinetic energy on Pb, 22% on Mo and 21% on O, and moves the atoms mostly perpendicular to c. Here q is in the reciprocal axes of the conventional cell.", "Branches, with each element's share of their kinetic energy: 18 from 0 to 219 cm⁻¹ (44% O, 33% Pb, 22% Mo); 10 from 233 to 371 cm⁻¹ (93% O); 8 from 722 to 862 cm⁻¹ (83% O, 17% Mo). The widest gap between them spans 351 cm⁻¹. The lowest gap runs from 219 to 233 cm⁻¹, and the frequency of its upper edge is 1.06 times that of its lower edge.", "The mean frequency is 314 cm⁻¹. By element it is 67 for Pb, 266 for Mo and 388 for O. At 298 K the root-mean-square displacement along one axis, averaged over all directions, is 0.146 Å for Pb, 0.153 Å for Mo and 0.170 Å for O. No displacement here counts as a value, and each may be far off, since they rest on the longest waves, which the interpolation makes too soft.", "The zero-point energy is 58.4 meV per atom, and the vibrational free energy, with it, is 13 meV per atom at 298 K, −100 at 600 K and −305 at 1000 K. At 298 K the entropy is 27.8 and the heat capacity at constant volume 19.8 J/(K·mol of atoms), which is 79% of 3R. These leave out anharmonicity, thermal expansion and any part of the electrons or spins.", "Along (ζ, 0, 0), ζ = 0: 0 (×3), 63 (×2), 68, 71, 74, 88 (×2), 106 (×2), 108 (×2), 169, 191 (×2), 198, 236, 282 (×2), 297, 298, 332, 338 (×2), 349, 365, 738 (×2), 741, 743 (×2), 760, 846, 849; ζ = 1/2*: 42, 49, 51, 61, 66, 79, 80, 89, 96, 112, 114, 115, 147, 156, 165, 171, 183, 198, 267, 276, 286, 291, 294, 322, 336, 337, 347, 354, 727, 734, 751, 753, 778, 843, 849, 857; ζ = 1: 40 (×2), 48 (×2), 78 (×2), 93 (×2), 98 (×2), 99 (×2), 142 (×2), 161 (×2), 161 (×2), 271 (×2), 295 (×2), 323 (×2), 350 (×2), 352 (×2), 736 (×2), 746 (×2), 809 (×2), 855 (×2).", "Along (ζ, ζ, 0), ζ = 0: as above; ζ = 1/4*: 30, 32, 42, 55, 65, 65, 80, 86, 87, 102, 104, 121, 134, 155, 168, 174, 183, 216, 238, 273, 277, 293, 306, 326, 330, 334, 345, 371, 736, 742, 748, 757, 759, 792, 847, 857; ζ = 1/2: 46 (×2), 61 (×2), 67 (×2), 79 (×2), 99 (×2), 114 (×2), 151 (×2), 156 (×2), 181 (×2), 262 (×2), 293 (×2), 329 (×2), 333 (×2), 353 (×2), 742 (×2), 749 (×2), 796 (×2), 847 (×2).", "Along (0, 0, ζ), ζ = 0: as above; ζ = 1/2*: 24 (×2), 55, 56 (×2), 75, 83, 86 (×2), 99, 100 (×2), 127 (×2), 158, 181 (×2), 182, 262, 274 (×2), 304, 308, 326, 346 (×2), 349, 363, 736 (×2), 747 (×2), 777, 779, 848, 859; ζ = 1: 40 (×2), 48 (×2), 78 (×2), 93 (×2), 98 (×2), 99 (×2), 142 (×2), 161 (×2), 161 (×2), 271 (×2), 295 (×2), 323 (×2), 350 (×2), 352 (×2), 736 (×2), 746 (×2), 809 (×2), 855 (×2)."], "on_the_method": {"caveats": ["Stability: no mode is imaginary at the wavevectors that were calculated. Between them the interpolation dips to 18i cm⁻¹ in a few modes, which is probably its own error."]}}, "run_times": {"this_calculation": ["The learned potential PET-OMAD, relaxation, and finite-displacement phonons in a supercell (96 atoms, 72 displacements): 31 s on 4 vCPUs (AMD EPYC).", "phonopy, phonon spectrum and thermal properties from given force constants (12 atoms): 4 s on 4 vCPUs (AMD EPYC).", "phonopy, phonon dispersion from given force constants (12 atoms): 2 s on 4 vCPUs (AMD EPYC).", "Together these used 2.5 vCPU-minutes."]}}